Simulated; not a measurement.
{"formula": "BaSrPuN3", "space_group": "C2/c", "property": "effective masses", "method": {"name": "r²SCAN without spin–orbit coupling or phonons, as the bare bands' conductivity masses, averaged over each edge's carriers at 300 K", "program": "The DFT code and BoltzTraP2 26.3.1"}, "notes": ["A carrier's mass is the harmonic mean over directions.", "The distance to the next band is the least at one k-point, among the states within 0.1 eV of the edge.", "A density-of-states mass is that of one band with both spins which would hold as many carriers.", "The moments are held in their order, which a real crystal may have lost at 300 K. Another order, even of nearly the same energy, can halve or double a heavy mass.", "In reality an actinide's 5f bands are much changed by spin–orbit coupling and by correlation, which are left out, so the figures for any edge that is made of them are only a rough guide.", "Coordinates of k are in the reciprocal axes of the conventional cell.", "The remaining notes are on the crystal's structure and ground state.", "A partly filled 5f shell has several states in r²SCAN, and a calculation can end in one that is up to 0.1 eV per atom above the lowest, with another gap and another ranking of the magnetic orders.", "r²SCAN puts the filled 5f levels of plutonium too high and the empty ones too low, so the real gap may be much wider than r²SCAN's.", "r²SCAN can choose the wrong magnetic order, or give one to a crystal that really has none."], "caution": "Some of these results are doubtful; see the notes after them.", "structure": {"cell": {"a": 6.161, "b": 12.805, "c": 6.069, "beta": 99.38}, "sites": [["Ba", "4e", 0, 0.2438, 0.25], ["Sr", "4e", 0, 0.5761, 0.25], ["Pu", "4e", 0, 0.9377, 0.25], ["N", "4e", 0, 0.7717, 0.25], ["N", "8f", 0.2097, 0.0446, 0.5068]], "relaxed_in": "r²SCAN", "starting_structure": "a calculated one from the Alexandria database"}, "values": {"electron_mass_mₑ": 2.8, "electron_masses_by_direction_mₑ": {"at 15° from [101]": 1.5, "at 14° from [10−1]": 4.5, "along b": 5.5}, "electron_density_of_states_mass_mₑ": 2.9, "effective_density_of_conduction_states_at_300_K_per_cm3": 1.3e+20, "conduction_bottom_at": "zone-boundary point k = (0, 1, 0)", "distance_to_the_next_conduction_band_of_its_spin_eV": 0.13, "distance_to_the_conduction_bottom_of_the_other_spin_eV": 0.67, "hole_mass_mₑ": 3.7, "hole_masses_by_direction_mₑ": {"along b": 2.4, "at 13° from the normal to the ab plane": 3.3, "at 13° from a": 11}, "hole_density_of_states_mass_mₑ": 4.1, "effective_density_of_valence_states_at_300_K_per_cm3": 2.1e+20, "valence_top_at": "near k = (0.35, 0, 0.33)", "distance_to_the_next_valence_band_of_its_spin_eV": 0.0, "distance_to_the_valence_top_of_the_other_spin_eV": 0.3}, "ground_state": {"method": "r²SCAN", "program": "dft", "energy_above_hull_meV_per_atom": 70, "magnetic_order": "ferromagnetic"}, "notes_on_the_results": {"notes": ["HSE06 puts the conduction bottom near k = (0.17, 1, −0.08), so the electrons' masses may differ from these.", "HSE06 puts the valence top near k = (0, 0.97, 0), so the holes' masses may differ from these.", "The gap of these bands, 0.43 eV, is well under HSE06's, 1.14, so their edges may be other states than the real ones, or have other shapes.", "The remaining notes are on the crystal's structure and ground state.", "The ground state's moments on plutonium are the spins alone, without the orbital moments that spin–orbit coupling brings. The real moments on plutonium, and their order, may be quite different, or they may vanish."], "on_the_method": {"known_error": "We have no test on magnets or on bands as narrow as its holes', whose masses depend strongly on the functional, and whose real carriers often hop as small polarons."}}, "run_times": {"this_property": ["r²SCAN single point with band energies, 6 runs (12 atoms, 192 k-points, spin-polarised): from 53 s (bands at 2 k-points) to 1.8 min (bands at 320 k-points) on 16 vCPUs (Intel Xeon), summing to 8.1 min.", "BoltzTraP2, band interpolation and Boltzmann transport (12 atoms, 9 bands, 598 irreducible k-points): 8 s on 4 vCPUs (Intel Xeon).", "Together these used 2.2 vCPU-hours."]}}